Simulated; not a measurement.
{"formula": "Ce2Ni3CuSi4", "space_group": "P-4m2", "property": "orbital make-up of the electronic states", "method": {"name": "r²SCAN, with Löwdin's projections of the states", "program": "our DFT code", "known_error": "In our tests on 61 crystals, our DFT code and VASP agreed within 0.05 eV on a centre and 1 point on a share nine times in ten, but another choice of orbitals often changes a share by 10 to 60% of itself, and typically moves a centre by 0.1 eV, or by 0.3 for an early metal's d and 0.7 for a metal's p."}, "notes": ["Our DFT code projects the states on free atoms' orbitals, made orthogonal by Löwdin's method, and our own script averages over energy, so counts and shares are approximate.", "A shell's centre is the mean energy of the middle 80% of its filled states, over all its element's atoms, and its marks are the means around their 10% and 90% points. Its count includes its share of the bonds, so a formally empty shell has one too.", "Energies are from the Fermi level, and states are counted down to −12 eV, or −17 for Ce 5d and Si 3p. A shell may have gaps between its marks, so its centre is a mean and needn't be a level. Weight in a distant band can pull a mark far out, and the centre too.", "Densities of states are of both spins, and are converged to about 5%, except beside narrow peaks and in dips. Those at the Fermi level are averaged over about 0.1 eV, so beside a steep edge they take in its tail.", "The rest of the states lies in shells that aren't named, such as most elements' outer s, or in no orbital, as between the atoms. Most metals' empty p shells aren't projected on, so their neighbours' counts and shares take in part of that weight.", "The d shell of Ce is wide enough to take in part of the neighbours' states, so its weight in the filled states and at the Fermi level can be too high.", "These states are calculated without spin–orbit coupling, which would split Ce 4f.", "The remaining notes are on the crystal's structure and ground state.", "r²SCAN leaves the 4f electron of trivalent Ce at the Fermi level, which can make an insulator a metal. A partly filled 4f shell has several states in r²SCAN, and a calculation can end in one that is up to 0.1 eV per atom above the lowest."], "caution": "The crystal's structure or ground state is in some doubt; see the notes after the results.", "values": {"filled_shells": {"Ce 5d": {"electrons_per_atom": 2.6, "centre_eV": -2.93, "lower_mark_eV": -8.0, "upper_mark_eV": -0.5}, "Ce 4f": {"electrons_per_atom": 1.0, "centre_eV": -0.69, "lower_mark_eV": -2.9, "upper_mark_eV": -0.1}, "Ni 3d": {"electrons_per_atom": 8.8, "centre_eV": -2.39, "lower_mark_eV": -3.9, "upper_mark_eV": -1.1}, "Cu 3d": {"electrons_per_atom": 9.6, "centre_eV": -3.72, "lower_mark_eV": -4.6, "upper_mark_eV": -2.4}, "Si 3p": {"electrons_per_atom": 2.9, "centre_eV": -3.29, "lower_mark_eV": -6.3, "upper_mark_eV": -0.8}}, "states_at_the_fermi_level_per_eV_per_atom": 0.6, "mean_states_per_eV_per_atom_in_ranges_from_the_fermi_level": {"−1.5 to 0 eV": 0.78, "−0.3 to 0 eV": 0.62, "0 to 0.3 eV": 0.77, "0 to 1.5 eV": 1.96}, "shares_at_the_fermi_level_percent": {"Ce 4f": 53, "Ni 3d": 16, "Si 3p": 14, "Ce 5d": 10, "Cu 3d": 2, "the rest": 5}, "states_at_the_fermi_level_per_eV_per_atom_of_its_element": {"Ce 5d": 0.29, "Ce 4f": 1.58, "Ni 3d": 0.32, "Cu 3d": 0.12, "Si 3p": 0.21}}, "structure": {"cell": {"a": 4.03, "c": 9.502}, "sites": [["Ce", "2g", 0, 0.5, 0.2518], ["Ni", "1a", 0, 0, 0], ["Ni", "2g", 0, 0.5, 0.6214], ["Cu", "1b", 0.5, 0.5, 0], ["Si", "1c", 0.5, 0.5, 0.5], ["Si", "1d", 0, 0, 0.5], ["Si", "2g", 0, 0.5, 0.8679]], "relaxed_in": "r²SCAN", "starting_structure": "a calculated one from the Alexandria database"}, "ground_state": {"method": "r²SCAN", "program": "our DFT code", "energy_above_hull_meV_per_atom": 3, "magnetic_order": "antiferromagnetic"}, "repeats": [{"of": "the analysis of the shells", "report": ["VASP has no result, since this run didn't finish."]}, {"of": "the analysis of the Fermi level", "report": ["VASP has no result, since this run didn't finish."]}], "notes_on_the_results": {"notes": ["Within 1.5 eV of the Fermi level the density of states, per eV and atom and averaged over about 0.1 eV, is highest (4.76) at +0.95 eV. It stays above half of that from +0.78 to +1.13 eV. Within 1.5 eV of the Fermi level it is lowest (0.58) at −0.15 eV.", "The remaining notes are on the crystal's structure and ground state.", "Only some starts reach its moments, and DFT often gives such a metal moments that the real one lacks, so this one's may not be real."]}, "run_times": {"this_property": ["Our DFT code, r²SCAN single point with density of states (20 atoms, 144 k-points, 1,008-point k-mesh for the density of states, spin-polarised): 3.6 min on 16 vCPUs (AMD EPYC)."]}}